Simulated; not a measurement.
{"formula": "ZnSiO3", "space_group": "C2/c", "property": "point defect", "of": {"defect": "F on O's site", "site": ["O", "8f", 0.1207, 0.2606, 0.1253]}, "method": {"name": "HSE06 supercell at one k-point, with the atoms held where r²SCAN left them after a search in PBEsol, and corrected for its size", "program": "VASP 6.6.1, with our DFT code for the band gap and the permittivities, and pydefect 0.10.1 for the correction", "known_error": "Twenty donors' levels were 0.13 eV from measured ones on average, but the eight deeper than 0.1 eV were 0.3 off and the worst 1.2."}, "notes": ["Charges from +1 to −1 were calculated, in a supercell of 80 atoms whose images lie 9.8 Å apart. There, at one mean-value k-point, away from Γ, VASP relaxed twelve defect structures with PBEsol, and then, with r²SCAN, the best at each charge that the defect held. A relaxation stops, often at its first step in the second functional, once it is predicted to gain under 4 meV more in the first or 8 meV in the second, and that gain is counted. One that runs out of steps may have up to 50 meV left. The size correction (after Kumagai and Oba) uses a static permittivity of 6.1 to 9.9 by axis. Of three sites it is on the one that is lowest at a charge of +1, by 0.04 and 0.89 eV in PBEsol. Its other charges were started only there, and on another site its levels may differ.", "Only the nearest neighbours are listed, so longer bonds may be left out.", "The remaining notes are on the crystal's structure and ground state.", "The measured crystal that matches it was made under high pressure, and may be only metastable at normal pressure.", "The gap in r²SCAN is typically 20 to 30% too narrow, by our tests."], "caution": "Some of these results are doubtful; see the notes after them.", "structure": {"cell": {"a": 9.8, "b": 9.204, "c": 5.294, "beta": 111.72}, "sites": [["Zn", "4e", 0, 0.109, 0.25], ["Zn", "4e", 0, 0.766, 0.25], ["Si", "8f", 0.1976, 0.4154, 0.2334], ["O", "8f", 0.1207, 0.2606, 0.1253], ["O", "8f", 0.1231, 0.0865, 0.644], ["O", "8f", 0.1448, 0.4735, 0.4737]], "relaxed_in": "r²SCAN", "starting_structure": "a measured one from the Crystallography Open Database"}, "values": {"host_band_gap_eV": 5.54, "stable_charges": null, "transition_levels": [{"charges": "+1/-1", "above_valence_band_eV": null, "below_conduction_band_eV": null}]}, "ground_state": {"method": "r²SCAN", "program": "our DFT code", "energy_above_hull_meV_per_atom": 28, "magnetic_order": "none"}, "notes_on_the_results": {"notes": ["VASP then ran HSE06 on three of the defect's structures and on the perfect cell, with the atoms held. Those are the states that were stable in r²SCAN or might become so, and the hybrid hasn't tested any other charge. The valence-band top is the perfect cell's highest level, moved by r²SCAN's step from its k-point to the true top, and the gap of 5.5 eV is HSE06's by our DFT code.", "As the Fermi level rises through the gap, the defect's charge seems to go from +1 to −1. (+1/−1) isn't settled: at a charge of 0, the study in r²SCAN, with self-interaction taken out, traps its electron, and the hybrid binds it less than that study does, and by under 0.6 eV if at all, on a structure from that study. Whatever that state's energy, the charges +1 and −1 cross 4.81 eV above the valence-band top and 0.74 eV below the conduction-band bottom, so the donor level is at least that deep. The charge of −1 may not be stable at all, since the state at a charge of 0 may lie lower.", "Counting from the valence-band top, the study from r²SCAN's energies, in the same gap, has (+1/0) at 4.49 eV; (0/−1) unsettled at 4.96 eV. That study's energy at a charge of 0 isn't plain r²SCAN's, whose self-interaction tends to spread a carrier. The trapped electron's energy is taken from its orbital, as calculated in the same structure without that carrier.", "At a charge of +1, it has 1 Si at 1.65 Å, where O had 1 Si at 1.61 Å and 1 Zn at 1.91 Å (of which 1 Zn is now 2.15 Å away). At a charge of −1, it has 1 Si at 1.87 Å and 1 Zn at 2.21 Å, where O had 1 Si at 1.61 Å and 2 Zn at 1.91 to 2.09 Å (of which 1 Zn is now 2.80 Å away), and lies 1.2 Å off the site.", "With self-interaction taken out, the study in r²SCAN traps an electron 1.06 eV from the conduction-band bottom, at a charge of 0. Methods can differ by half an eV or more on such a carrier, even on one structure.", "These further numbers aren't settled. A state at a charge of 0 isn't counted, since a carrier is bound less than in r²SCAN with its self-interaction taken out. If it is counted, then by HSE06's own states, at +1, 0 and −1, the metastable (+1/0) lies 0.32 eV below the conduction-band bottom.", "HSE06 often makes so wide a gap too narrow, by a few tenths of an eV or, in the widest, by over 2 eV, so levels may lie further from one edge or both than is given, and one just inside the true gap may be missed."]}, "run_times": {"this_property": ["Our DFT code, r²SCAN single point (20 atoms, 45 k-points): 14 s on 4 vCPUs (Intel Xeon Platinum 8259CL).", "Our DFT code, HSE06 single point with band energies (20 atoms, 24 k-points, bands at 1 k-point): 40 s on 16 vCPUs (AMD EPYC).", "Our DFT code, r²SCAN single point with band energies (20 atoms, 90 k-points, bands at 4 k-points): 15 s on 4 vCPUs (AMD EPYC).", "Our DFT code, r²SCAN DFPT Γ-point phonons, permittivity and Born charges with their ground state (20 atoms, 45 k-points, further k-points of its own for the field's response): 4 s on one H100 GPU.", "pydefect, finite-size charge corrections, 17 runs: 2 to 3 s each on 4 vCPUs (AMD EPYC), summing to 36 s.", "Its runs, timed or not, include those on the perfect crystal, and the semilocal search for the defect's structures."]}}